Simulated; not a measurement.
{"formula": "Zr5Ru4Ga", "space_group": "P4/mmm", "property": "orbital make-up of the electronic states", "method": {"name": "r²SCAN, with Löwdin's projections of the states", "program": "our DFT code", "known_error": "In our tests on 61 crystals, our DFT code and VASP agreed within 0.05 eV on a centre and 1 point on a share nine times in ten, but another choice of orbitals often changes a share by 10 to 60% of itself, and typically moves a centre by 0.1 eV, or by 0.3 for an early metal's d and 0.7 for a metal's p."}, "notes": ["Our DFT code projects the states on free atoms' orbitals, made orthogonal by Löwdin's method, and our own script averages over energy, so counts and shares are approximate.", "A shell's centre is the mean energy of the middle 80% of its filled states, over all its element's atoms, and its marks are the means around their 10% and 90% points. Its count includes its share of the bonds, so a formally empty shell has one too.", "Energies are from the Fermi level, and states are counted down to −12 eV, or −17 for Zr 4d, Ga 4s and Ga 4p. A shell may have gaps between its marks, so its centre is a mean and needn't be a level. Weight in a distant band can pull a mark far out, and the centre too.", "Densities of states are of both spins, and are converged to about 5%, except beside narrow peaks and in dips. Those at the Fermi level are averaged over about 0.1 eV, so beside a steep edge they take in its tail.", "The rest of the states lies in shells that aren't named, such as most elements' outer s, or in no orbital, as between the atoms. Most metals' empty p shells aren't projected on, so their neighbours' counts and shares take in part of that weight."], "values": {"filled_shells": {"Zr 4d": {"electrons_per_atom": 2.9, "centre_eV": -2.94, "lower_mark_eV": -4.7, "upper_mark_eV": -0.9}, "Ru 4d": {"electrons_per_atom": 7.4, "centre_eV": -2.95, "lower_mark_eV": -4.3, "upper_mark_eV": -1.6}, "Ga 4s": {"electrons_per_atom": 1.1, "centre_eV": -7.21, "lower_mark_eV": -8.9, "upper_mark_eV": -3.7}, "Ga 4p": {"electrons_per_atom": 2.3, "centre_eV": -3.05, "lower_mark_eV": -6.2, "upper_mark_eV": -1.2}}, "states_at_the_fermi_level_per_eV_per_atom": 0.47, "mean_states_per_eV_per_atom_in_ranges_from_the_fermi_level": {"−1.5 to 0 eV": 0.38, "−0.3 to 0 eV": 0.3, "0 to 0.3 eV": 0.66, "0 to 1.5 eV": 1.1}, "shares_at_the_fermi_level_percent": {"Zr 4d": 49, "Ru 4d": 40, "Ga 4p": 3, "Ga 4s": 2, "the rest": 6}, "states_at_the_fermi_level_per_eV_per_atom_of_its_element": {"Zr 4d": 0.47, "Ru 4d": 0.47, "Ga 4s": 0.09, "Ga 4p": 0.14}}, "structure": {"cell": {"a": 3.268, "c": 16.481}, "sites": [["Zr", "1a", 0, 0, 0], ["Zr", "2g", 0, 0, 0.1969], ["Zr", "2g", 0, 0, 0.3924], ["Ru", "2h", 0.5, 0.5, 0.0983], ["Ru", "2h", 0.5, 0.5, 0.2955], ["Ga", "1d", 0.5, 0.5, 0.5]], "relaxed_in": "r²SCAN", "starting_structure": "a calculated one from the Alexandria database"}, "ground_state": {"method": "r²SCAN", "program": "our DFT code", "energy_above_hull_meV_per_atom": 65, "magnetic_order": "none"}, "notes_on_the_results": {"notes": ["Within 1.5 eV of the Fermi level the density of states, per eV and atom and averaged over about 0.1 eV, is highest (1.35) at +1.20 eV. Within 1.5 eV of the Fermi level it is lowest (0.24) at −0.35 eV."]}, "run_times": {"this_property": ["Our DFT code, r²SCAN single point with density of states (10 atoms, 363 k-points, 1,600-point k-mesh for the density of states): 17 s on 16 vCPUs (AMD EPYC)."]}}